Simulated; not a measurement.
{"material": "amorphous SiO₂/largely crystalline HfO₂ with an oxide layer of Th", "family": "dipole layers between amorphous silica and largely crystalline hafnia", "design": {"dopant": "Th", "codopant": null, "share": 50}, "added_cations_1e14_per_cm2": {"Th": 7.26}, "method": "Learned potentials made this structure. NEP89 quenched the two films, and PET-MAD relaxed them, and then, with every mass set to 25 u, melted the middle of the stack at 5000 K, held it at 3200 K for 4.5 ps, cooled it to 1400 K in 9 ps and then to 100 K, and relaxed it. r²SCAN at 500 eV (PAW, Γ point, dipole correction) then relaxed it for up to 12 steps, towards 0.12 eV/Å. Atoms tagged 0 stayed where the potentials put them, and those tagged 2 moved as one body. The undoped stacks' and crystalline oxides' values were calculated beforehand in the DFT code, with the same PAW files. A threshold shift is the vacuum step of a blank, which is the same stack with a layer of HfO₂, less this stack's.", "check_against_measurements": "This method missed its check: for six elements, differences between mean shifts were 0.32 V off, where 0.25 was allowed and predicting no change gives 0.44. That supports a large change's direction, and not its size. The other quantities are unchecked. No measured shift was compared for Th.", "limits": "There is no silicon channel, gate metal or fixed charge, and the layer was put at the interface by hand. The potentials have no explicit long-range electrostatics. PET-MAD's energies favour large dipoles more than r²SCAN's do, so it probably exaggerates differences between layers. The slab's free faces can set its gap. The melt's height is fixed by an assumed volume for each oxide, which the added thickness mostly repeats.", "note": "This is one small glass. Its step scatters from glass to glass by 0.6 to 1.2 V, depending on the layer, so only the mean of many is a prediction. A state's shares are as the DFT code divides it among the atoms, and another division would give other shares.", "zero_of_the_shifts": "The blank only adds HfO₂ to HfO₂, which should shift nothing, yet its vacuum step lies 0.26 ± 0.05 V from that of the stack with no layer, for an unknown cause. So the zero of these shifts is unsure by about that much, and those from the blank were mostly more negative than the measured ones.", "threshold_shift_of_all_cells_V": {"mean": -0.469, "standard_error": 0.066, "cells": 127, "mean_from_the_stack_with_no_layer": -0.197}, "r2SCAN": {"vacuum_step_hafnia_less_silica_eV": -0.764, "slab_gap_eV": 4.225, "highest_filled_state_shares": {"O": 0.95, "Si": 0.0, "Hf": 0.04, "Th": 0.0}, "lowest_empty_state_shares": {"O": 0.52, "Si": 0.03, "Hf": 0.05, "Th": 0.4}, "threshold_shift_V": -0.406, "largest_force_left_eV_per_angstrom": 0.113, "dopants": {"Th": {"effective_coordination_number": 4.84, "oxygen_bond_angstrom": 2.287, "share_of_its_oxygens_on_Si": 0.29, "share_of_its_oxygens_on_Hf": 0.65}}, "Si_O_Si_bridges": 44, "oxygens_on_one_Si": 9, "O_O_bonds": 0}, "structure_from_the_learned_potentials": {"cell_angstrom": [10.5, 10.5, 30.0], "elements": "O O O O O Si Si O O O O O O O Si O O Si O O O Si Si Si Si O O Si O O O Si O Si O O O O O O O Si O O O Si O Si O O Si Si O O Si O Si O O Si Si O O O Si O Si O O Si O Si Hf Hf Hf Hf Hf O O O O Hf O O Hf O Hf Hf Hf O O O O Hf O Hf O O O O O O O O O O O O O O O Hf Hf O Hf O Hf O O O Hf O Hf O O O O Hf O Hf O Hf Hf Hf O O O O O O O O O Hf O O O O O O O O O Th Th Th Th O O O O Th Th O O Th Th O", "tags": "111011110011111000011110100010110000011011011000010000010010110001100001212121212122212122111222111222212211211212212212111122111111212212212211111111111111111111111111", "positions_angstrom": [[8.64, 1.614, 15.063], [2.349, 8.192, 10.757], [2.12, 4.744, 10.256], [6.349, 4.383, 5.904], [7.022, 8.845, 9.575], [3.398, 7.7, 11.882], [2.013, 4.924, 11.893], [2.827, 3.805, 12.764], [3.03, 7.819, 6.257], [0.044, 4.913, 8.635], [10.414, 0.239, 10.134], [7.957, 4.024, 12.135], [8.215, 9.496, 11.995], [5.566, 5.215, 11.653], [3.83, 10.272, 13.591], [4.617, 9.996, 6.425], [5.6, 1.878, 5.911], [1.66, 4.864, 8.691], [2.139, 3.711, 7.659], [2.802, 6.296, 12.358], [7.541, 7.066, 11.474], [0.972, 0.305, 14.379], [2.488, 9.144, 9.486], [7.954, 4.515, 6.169], [6.026, 6.529, 10.922], [3.749, 8.804, 8.606], [10.024, 2.492, 7.59], [2.183, 3.877, 6.038], [6.642, 2.817, 10.109], [4.959, 3.397, 7.984], [3.429, 8.803, 13.053], [8.024, 2.658, 11.205], [3.728, 3.622, 5.608], [8.817, 10.15, 6.305], [9.662, 0.844, 5.573], [1.021, 2.878, 5.443], [1.15, 9.013, 8.603], [10.467, 3.677, 16.713], [6.274, 6.402, 9.331], [2.187, 6.271, 8.096], [9.028, 3.4, 20.936], [2.979, 1.371, 10.949], [5.723, 0.973, 8.383], [9.504, 8.351, 9.986], [2.781, 0.139, 9.978], [6.803, 7.678, 8.456], [1.872, 5.429, 5.63], [10.202, 9.527, 9.087], [5.679, 7.827, 7.287], [3.684, 0.938, 12.385], [5.149, 3.364, 6.356], [10.038, 2.383, 5.963], [9.385, 9.998, 7.806], [8.171, 4.303, 7.784], [5.798, 0.552, 6.801], [4.134, 2.321, 10.266], [9.48, 3.697, 8.532], [8.848, 3.365, 5.423], [9.293, 1.747, 11.952], [4.233, 8.568, 7.092], [8.094, 8.508, 10.781], [9.097, 3.092, 9.963], [7.244, 10.468, 6.422], [8.555, 5.945, 5.652], [9.135, 7.288, 6.372], [1.504, 2.021, 11.142], [5.42, 2.374, 9.166], [8.223, 7.359, 7.73], [0.26, 7.228, 6.549], [1.817, 6.752, 6.585], [8.934, 8.699, 5.57], [0.181, 1.092, 11.473], [1.065, 1.449, 24.141], [7.923, 3.084, 19.27], [3.659, 3.199, 23.056], [0.059, 8.37, 20.488], [8.908, 6.699, 23.033], [1.01, 6.632, 19.884], [2.543, 4.948, 22.761], [5.315, 10.316, 14.182], [7.788, 4.95, 22.748], [4.806, 4.988, 20.391], [5.03, 3.203, 24.53], [7.472, 10.193, 24.566], [6.324, 1.448, 24.152], [4.368, 10.188, 20.862], [3.66, 6.701, 23.053], [8.738, 4.93, 16.597], [8.906, 10.199, 23.032], [2.217, 3.197, 24.577], [6.118, 3.473, 20.026], [7.581, 5.075, 14.96], [4.861, 6.987, 16.126], [6.325, 4.949, 24.15], [10.274, 3.199, 24.508], [1.069, 4.946, 24.143], [4.136, 8.263, 18.55], [1.378, 9.759, 20.171], [6.847, 5.358, 17.823], [5.07, 1.455, 22.571], [5.07, 8.449, 22.569], [7.473, 6.699, 24.564], [2.215, 6.699, 24.57], [9.373, 1.582, 19.017], [7.789, 8.448, 22.745], [10.317, 1.452, 22.551], [8.054, 3.015, 17.251], [9.052, 6.718, 20.873], [10.317, 8.453, 22.553], [9.074, 4.964, 18.889], [10.123, 5.553, 15.056], [6.326, 8.446, 24.148], [7.893, 6.754, 19.068], [7.473, 3.2, 24.566], [1.069, 8.45, 24.141], [7.708, 8.914, 15.328], [3.658, 10.202, 23.053], [5.029, 10.202, 24.524], [6.741, 1.134, 19.503], [2.214, 10.2, 24.574], [4.91, 1.605, 20.363], [8.767, 10.375, 17.267], [2.968, 1.21, 17.066], [5.19, 3.684, 14.589], [10.276, 6.7, 24.507], [5.029, 6.701, 24.529], [3.784, 6.768, 20.911], [5.025, 8.295, 20.319], [0.944, 8.071, 17.083], [9.722, 1.764, 16.731], [6.249, 6.527, 20.253], [10.403, 4.949, 20.461], [8.906, 3.2, 23.033], [8.21, 10.288, 19.21], [2.541, 1.451, 22.758], [10.317, 4.947, 22.555], [3.401, 1.531, 18.995], [2.544, 8.453, 22.76], [5.067, 4.954, 22.57], [2.633, 5.546, 16.146], [10.273, 10.205, 24.506], [7.788, 1.448, 22.755], [9.149, 10.019, 20.919], [9.61, 8.652, 16.606], [3.81, 3.226, 21.0], [0.783, 1.771, 15.063], [4.521, 0.022, 16.829], [8.595, 6.951, 17.032], [3.98, 5.127, 18.59], [10.454, 9.759, 15.051], [3.207, 2.959, 16.29], [9.338, 8.446, 18.864], [1.046, 1.02, 17.671], [5.203, 3.276, 12.564], [5.781, 8.831, 16.621], [2.469, 6.863, 18.008], [5.041, 4.793, 16.483], [2.609, 0.092, 14.677], [0.514, 4.978, 12.536], [4.902, 7.65, 11.276], [0.696, 0.226, 12.768], [1.051, 1.433, 20.028], [1.508, 4.08, 15.036], [6.75, 8.734, 18.973], [1.174, 3.589, 19.928], [8.854, 5.607, 13.26], [7.733, 0.191, 13.804], [6.909, 1.752, 12.25]]}, "structure_after_r2SCAN": {"cell_angstrom": [10.5, 10.5, 30.0], "elements": "O O O O O Si Si O O O O O O O Si O O Si O O O Si Si Si Si O O Si O O O Si O Si O O O O O O O Si O O O Si O Si O O Si Si O O Si O Si O O Si Si O O O Si O Si O O Si O Si Hf Hf Hf Hf Hf O O O O Hf O O Hf O Hf Hf Hf O O O O Hf O Hf O O O O O O O O O O O O O O O Hf Hf O Hf O Hf O O O Hf O Hf O O O O Hf O Hf O Hf Hf Hf O O O O O O O O O Hf O O O O O O O O O Th Th Th Th O O O O Th Th O O Th Th O", "tags": "111011110011111000011110100010110000011011011000010000010010110001100001212121212122212122111222111222212211211212212212111122111111212212212211111111111111111111111111", "positions_angstrom": [[8.672, 1.974, 14.899], [2.32, 8.206, 10.759], [2.192, 4.778, 10.218], [6.349, 4.383, 5.904], [7.024, 8.881, 9.541], [3.374, 7.758, 11.896], [2.071, 4.952, 11.838], [2.906, 3.842, 12.689], [3.03, 7.819, 6.257], [0.044, 4.913, 8.635], [10.411, 0.268, 10.098], [7.908, 4.029, 12.094], [8.263, 9.568, 11.956], [5.544, 5.298, 11.678], [3.856, 10.339, 13.561], [4.617, 9.996, 6.425], [5.6, 1.878, 5.911], [1.66, 4.864, 8.691], [2.139, 3.711, 7.659], [2.802, 6.34, 12.375], [7.507, 7.15, 11.453], [1.051, 0.55, 14.26], [2.488, 9.154, 9.487], [7.954, 4.515, 6.169], [5.988, 6.6, 10.932], [3.749, 8.804, 8.606], [10.024, 2.492, 7.59], [2.183, 3.877, 6.038], [6.663, 2.864, 10.066], [4.959, 3.397, 7.984], [3.388, 8.876, 13.054], [8.045, 2.664, 11.184], [3.728, 3.622, 5.608], [8.817, 10.15, 6.305], [9.662, 0.844, 5.573], [1.021, 2.878, 5.443], [1.15, 9.013, 8.603], [10.529, 3.972, 16.566], [6.252, 6.429, 9.346], [2.187, 6.271, 8.096], [9.212, 3.743, 20.746], [3.002, 1.406, 10.911], [5.723, 0.973, 8.383], [9.5, 8.352, 9.982], [2.795, 0.143, 9.981], [6.803, 7.678, 8.456], [1.872, 5.429, 5.63], [10.202, 9.527, 9.087], [5.679, 7.827, 7.287], [3.712, 0.991, 12.348], [5.149, 3.364, 6.356], [10.038, 2.383, 5.963], [9.385, 9.998, 7.806], [8.171, 4.303, 7.784], [5.798, 0.552, 6.801], [4.166, 2.336, 10.236], [9.48, 3.697, 8.532], [8.848, 3.365, 5.423], [9.367, 1.802, 11.942], [4.233, 8.568, 7.092], [8.085, 8.575, 10.761], [9.119, 3.085, 9.954], [7.244, 10.468, 6.422], [8.555, 5.945, 5.652], [9.135, 7.288, 6.372], [1.537, 2.112, 10.998], [5.44, 2.382, 9.155], [8.223, 7.359, 7.73], [0.26, 7.228, 6.549], [1.817, 6.752, 6.585], [8.934, 8.699, 5.57], [0.241, 1.169, 11.389], [1.253, 1.848, 23.928], [8.039, 3.424, 19.122], [3.848, 3.598, 22.844], [0.218, 8.755, 20.266], [9.096, 7.098, 22.82], [1.115, 7.012, 19.601], [2.731, 5.346, 22.548], [5.346, 10.344, 14.142], [7.976, 5.349, 22.536], [4.922, 5.38, 20.172], [5.218, 3.602, 24.317], [7.66, 10.592, 24.354], [6.512, 1.846, 23.94], [4.501, 10.576, 20.684], [3.848, 7.1, 22.841], [8.818, 5.254, 16.441], [9.094, 10.598, 22.819], [2.405, 3.595, 24.365], [6.205, 3.86, 19.746], [7.594, 5.388, 14.836], [4.817, 7.349, 16.031], [6.513, 5.348, 23.937], [10.463, 3.597, 24.295], [1.257, 5.345, 23.93], [4.246, 8.701, 18.366], [1.532, 10.125, 19.943], [6.947, 5.838, 17.579], [5.258, 1.854, 22.358], [5.258, 8.848, 22.357], [7.662, 7.098, 24.351], [2.403, 7.098, 24.357], [9.464, 1.934, 18.81], [7.977, 8.847, 22.533], [10.505, 1.851, 22.339], [8.091, 3.372, 17.112], [9.203, 7.108, 20.67], [10.506, 8.852, 22.34], [9.137, 5.29, 18.73], [10.16, 5.785, 14.852], [6.514, 8.845, 23.935], [8.015, 7.124, 18.895], [7.661, 3.599, 24.353], [1.257, 8.849, 23.928], [7.82, 9.109, 15.266], [3.846, 10.601, 22.84], [5.217, 10.601, 24.312], [6.864, 1.502, 19.395], [2.402, 10.598, 24.361], [5.012, 1.993, 20.165], [8.78, 10.732, 17.083], [3.063, 1.533, 16.966], [5.357, 3.79, 14.521], [10.464, 7.099, 24.295], [5.217, 7.099, 24.317], [3.916, 7.162, 20.703], [5.152, 8.689, 20.12], [1.098, 8.497, 16.833], [9.762, 2.084, 16.562], [6.378, 6.896, 20.061], [10.547, 5.328, 20.231], [9.094, 3.598, 22.82], [8.307, 10.661, 19.038], [2.73, 1.85, 22.545], [10.505, 5.346, 22.342], [3.44, 1.893, 18.881], [2.732, 8.851, 22.547], [5.256, 5.352, 22.358], [2.728, 5.84, 15.955], [10.461, 10.604, 24.294], [7.976, 1.847, 22.542], [9.352, 10.438, 20.707], [9.71, 8.986, 16.502], [3.95, 3.631, 20.802], [0.853, 2.047, 14.844], [4.714, 0.499, 16.738], [8.892, 7.224, 16.916], [4.133, 5.52, 18.358], [10.4, 10.112, 14.877], [3.261, 3.259, 16.158], [9.456, 8.852, 18.674], [1.107, 1.33, 17.484], [5.286, 3.302, 12.526], [5.823, 9.189, 16.484], [2.634, 7.241, 17.727], [5.182, 5.138, 16.273], [2.654, 0.25, 14.65], [0.558, 4.982, 12.426], [4.877, 7.733, 11.275], [0.869, 0.336, 12.65], [1.091, 1.802, 19.87], [1.584, 4.336, 14.924], [6.871, 9.104, 18.834], [1.299, 3.974, 19.688], [8.884, 5.688, 13.098], [7.918, 0.342, 13.77], [6.957, 1.711, 12.144]]}, "run_times": ["melt and quench of 2 cells with the learned potential PET-MAD, 64 runs (168 atoms): 2,776 to 5,001 s each on 4 vCPUs (AMD EPYC, Intel Xeon).", "r²SCAN relaxation, 127 runs (168 atoms): 162 to 802 s each on 16 vCPUs (AMD EPYC, Intel Xeon).", "HSE06 single point, 4 runs (168 atoms): 509 to 933 s each on 16 vCPUs (AMD EPYC, Intel Xeon)."]}